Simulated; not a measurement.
{"formula": "Sc5Sb", "space_group": "P-62m", "property": "electric field gradients and quadrupole couplings", "method": {"name": "r²SCAN", "program": "dft", "known_error": "In our tests on 74 crystals, none a known magnet or with a U, 83 quadrupole couplings lay typically 10% from the measured ones, but small ones can be far off, and in four salts with nearly degenerate d orbitals Fe's Mössbauer splittings were mostly 1.6 to 3 times too large."}, "notes": ["The gradients are for atoms at rest. Vzz is the tensor's principal value of largest size. A coupling is the size of eQVzz/h, for the isotope's tabulated quadrupole moment Q (Stone, IAEA, INDC(NDS)-0833, 2021). A site's number counts its element's sites in the structure's order.", "Spin–orbit coupling is left out, which can move the gradients at and beside Sb. In our tests it moved some heavy elements' by next to nothing, and Bi's in Bi₂Se₃ by over half."], "caution": "Some of these results are doubtful; see the notes after them.", "values": {"sites": {"Sc1": {"Vzz_1e21_V_per_m2": -0.92, "asymmetry": 0.0, "isotope": "45Sc", "quadrupole_coupling_size_MHz": 4.9, "highest_NQR_line_MHz": 1.05}, "Sc2": {"Vzz_1e21_V_per_m2": 0.87, "asymmetry": 0.22, "isotope": "45Sc", "quadrupole_coupling_size_MHz": 4.64, "highest_NQR_line_MHz": 0.99}, "Sb": {"Vzz_1e21_V_per_m2": -4.5, "asymmetry": 0.0, "Vzz_axis": "along c", "isotope": "121Sb", "quadrupole_coupling_size_MHz": 59.1, "highest_NQR_line_MHz": 17.7}}}, "structure": {"cell": {"a": 5.599, "c": 5.16}, "sites": [["Sc", "2c", "1/3", "2/3", 0], ["Sc", "3g", 0.3147, 0, 0.5], ["Sb", "1a", 0, 0, 0]], "relaxed_in": "r²SCAN", "starting_structure": "a calculated one from the Alexandria database"}, "ground_state": {"method": "r²SCAN", "program": "dft", "energy_above_hull_meV_per_atom": 119, "magnetic_order": "ferrimagnetic", "kind_of_order_is_decided_in_this_method": false}, "notes_on_the_results": {"notes": ["By Löwdin's projections, Sb's p orbital along the axis of Vzz holds 1.34 electrons, and the two across it 1.30 each on average. These counts move charge from anions to cations, so they compare only between sites with like neighbours, and to about 0.03 electron. In our tests an imbalance of under 0.2 electron followed the gradient poorly.", "At Sc1 and Sc2, a coarser mesh of k-points may change the gradient by up to a quarter, or by 0.04 × 10²¹ V/m² where it is small.", "The gradients are those of the magnetic state, whose order, uneven filling of the orbitals or slight distortion can give a site a gradient or an asymmetry that the structure's symmetry forbids. Where it makes a site's atoms differ, the largest is given. Vzz runs from −4.50 to −3.09 at Sb, from −0.92 to −0.55 at Sc1 and from +0.82 to +0.87 at Sc2. An NQR line leaves out the hyperfine field of that order, which would split it.", "The remaining notes are on the crystal's structure and ground state.", "The magnetic order is undecided, since the lowest states are too close to rank with confidence. DFT often gives a metal weak moments that the real one lacks, so this one's may not be real.", "In its magnetic order, a distortion shifts atoms by up to 0.02 Å, which is averaged out in the structure that is given."]}, "run_times": {"this_property": ["r²SCAN single point with electric field gradients, 2 runs (24 atoms, spin-polarised): 2.8 min (243 k-points) and 5.1 min (576 k-points) on 16 vCPUs (Intel Xeon).", "r²SCAN single point (24 atoms, 243 k-points, spin-polarised): 2.9 min on 16 vCPUs (Intel Xeon).", "Together these used 2.9 vCPU-hours."]}}